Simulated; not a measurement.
{"formula": "Co2Zn2Ge", "space_group": "P4/mbm", "property": "magnetocrystalline anisotropy and orbital moments", "method": {"name": "r²SCAN with spin–orbit coupling, in the projected form, by second variation, summed by tetrahedra, without the spins' canting", "program": "dft", "known_error": "On 20 ferromagnetic metals in our tests, given their measured structures and orders, it had the measured easy direction for 16 and the anisotropy constant within a factor of two for 10, but another order can reverse its sign. r²SCAN has no unique form for spins that can tilt. On 60 random magnets with small cells, in the DFT code but with smearing, older PAW data and coarser k-meshes, the spin–orbit part in its multicollinear form, which we trust less, differed from the projected form's by a median of 21%, and had the other sign for 6."}, "notes": ["The anisotropy is for 0 K, and includes the dipolar energy. We haven't tested the orbital moments against measurements.", "The remaining notes are on the crystal's structure and ground state.", "r²SCAN puts the magnetic metals Cr, Fe and Co too low in energy beside many of their compounds, so one that has been made can seem unstable, most of all where that element is among its competing phases.", "r²SCAN can give a metal moments that are too large, or that the real one lacks, and can choose the wrong order."], "values": {"anisotropy_constant_MJ_per_m3": -0.024, "anisotropy_energy_meV_per_magnetic_atom": -0.0049, "easy_plane_at_right_angles_to": "c", "direction_is_clear_of_the_k_point_error": false, "orbital_moments_μB": {"spins along c": {"Co": 0.055}, "spins along a": {"Co": 0.061}}}, "structure": {"cell": {"a": 5.846, "c": 3.865}, "sites": [["Co", "4g", 0.1411, 0.6411, 0], ["Zn", "4h", 0.3426, 0.8426, 0.5], ["Ge", "2a", 0, 0, 0]], "relaxed_in": "r²SCAN", "starting_structure": "a calculated one from the Alexandria database"}, "ground_state": {"method": "r²SCAN", "program": "dft", "energy_above_hull_meV_per_atom": 134, "magnetic_order": "antiferromagnetic"}, "notes_on_the_results": {"notes": ["In the calculated order, spins are parallel out to 2.33 Å, and opposed in all of the Co–Co pairs at 3.19 Å and in all at 3.86 Å. The real crystal's pattern can be another.", "Spin–orbit coupling is added to the collinear state by second variation. In r²SCAN the spin moments within atomic spheres are Co ±1.10 μB.", "The spins come out lying in the plane at right angles to c. Along c they cost 0.0049 meV per magnetic atom more, so K = −0.024 MJ/m³, to within about 0.052 from the k-points and how they are summed. K is too near its error, so which direction is easier isn't settled.", "In meV per magnetic atom, the energy along a less that along c is made of −0.0251 from spin–orbit coupling in second variation with smearing, +0.0214 from removing the smearing and −0.0013 from the dipolar fields between the atoms (without a sample's shape). Half the change in each element's spin–orbit energy is Co −0.0312, Zn −0.0036, Ge +0.0108. That splits what two elements cause together equally between them, and would add up to the first part if second order were exact. The shares leave out what removing the smearing adds, so they are at best a rough guide to which element causes the anisotropy.", "Orbital moments are means over a site's atoms, projected on orthogonalised (Löwdin) atomic orbitals, in second variation, and positive where parallel to the atom's spin.", "The dipolar part is summed over the spin density of the run without spin–orbit coupling. It leaves out each atom's field on itself, taking an atom to be all the points that lie nearest to it. With touching spheres as the atoms, it would be −0.0019 meV per magnetic atom, in place of −0.0013.", "In its projected form, r²SCAN sees the spin density only along the direction that is being tested, so a tilt of the spins away from that direction has no exchange field. Symmetry lets the spins cant when they lie along some of these directions. The projected form leaves out the energy of that canting, which can exceed the whole anisotropy, and reverse its sign.", "The finest k-mesh has 1,960 points. The directions' energies are summed on it by tetrahedra, which have no smearing but converge more slowly with the k-mesh. The density, the spin and orbital moments and the elements' shares have a Gaussian smearing of 0.1 eV. The PAW data and the cutoff, of 561 eV, are the defaults of the DFT code."]}, "run_times": {"this_property": ["r²SCAN single point (20 atoms, 245 k-points, spin-polarised): 46 s on 8 vCPUs (Intel Xeon).", "NumPy and SciPy, dipolar sum over the spin density: 7 s on 8 vCPUs (Intel Xeon).", "r²SCAN single point with force-theorem magnetic anisotropy, continued from the converged state (20 atoms, 245 k-points, 1,960-point k-mesh for the non-self-consistent bands, spin-polarised): 7.6 min on 8 vCPUs (Intel Xeon).", "Together these used 68 vCPU-minutes."]}}